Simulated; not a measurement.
{"formula": "Sr2Pd4AgSn3", "space_group": "P-4m2", "property": "orbital make-up of the electronic states", "method": {"name": "r²SCAN, with Löwdin's projections of the states", "program": "our DFT code", "known_error": "In our tests on 61 crystals, our DFT code and VASP agreed within 0.05 eV on a centre and 1 point on a share nine times in ten, but another choice of orbitals often changes a share by 10 to 60% of itself, and typically moves a centre by 0.1 eV, or by 0.3 for an early metal's d and 0.7 for a metal's p."}, "notes": ["Our DFT code projects the states on free atoms' orbitals, made orthogonal by Löwdin's method, and our own script averages over energy, so counts and shares are approximate.", "A shell's centre is the mean energy of the middle 80% of its filled states, over all its element's atoms, and its marks are the means around their 10% and 90% points. Its count includes its share of the bonds, so a formally empty shell has one too.", "Energies are from the Fermi level, and states are counted down to −12 eV, or −17 for Sn 5s and Sn 5p. A shell may have gaps between its marks, so its centre is a mean and needn't be a level. Weight in a distant band can pull a mark far out, and the centre too.", "Densities of states are of both spins, and are converged to about 5%, except beside narrow peaks and in dips. Those at the Fermi level are averaged over about 0.1 eV, so beside a steep edge they take in its tail.", "The rest of the states lies in shells that aren't named, such as most elements' outer s, or in no orbital, as between the atoms. Most metals' empty p shells aren't projected on, so their neighbours' counts and shares take in part of that weight.", "The empty d shell of Sr is projected on for the shares, and not for the counts.", "The d shell of Sr is wide enough to take in part of the neighbours' states, so its weight at the Fermi level can be too high.", "These states are calculated without spin–orbit coupling, which would split Sn 5p."], "values": {"filled_shells": {"Pd 4d": {"electrons_per_atom": 9.4, "centre_eV": -3.09, "lower_mark_eV": -4.4, "upper_mark_eV": -1.9}, "Ag 4d": {"electrons_per_atom": 9.9, "centre_eV": -4.68, "lower_mark_eV": -5.2, "upper_mark_eV": -2.7}, "Sn 5s": {"electrons_per_atom": 1.5, "centre_eV": -7.56, "lower_mark_eV": -8.7, "upper_mark_eV": -2.1}, "Sn 5p": {"electrons_per_atom": 3.0, "centre_eV": -2.68, "lower_mark_eV": -4.8, "upper_mark_eV": -0.4}}, "states_at_the_fermi_level_per_eV_per_atom": 0.46, "mean_states_per_eV_per_atom_in_ranges_from_the_fermi_level": {"−1.5 to 0 eV": 0.46, "−0.3 to 0 eV": 0.49, "0 to 0.3 eV": 0.48, "0 to 1.5 eV": 0.42}, "shares_at_the_fermi_level_percent": {"Sn 5p": 44, "Pd 4d": 22, "Sr 4d": 18, "Sn 5s": 3, "Ag 4d": 1, "the rest": 12}, "states_at_the_fermi_level_per_eV_per_atom_of_its_element": {"Sr 4d": 0.42, "Pd 4d": 0.25, "Ag 4d": 0.054, "Sn 5s": 0.047, "Sn 5p": 0.66}}, "structure": {"cell": {"a": 4.588, "c": 10.86}, "sites": [["Sr", "2g", 0, 0.5, 0.2524], ["Pd", "1a", 0, 0, 0], ["Pd", "1b", 0.5, 0.5, 0], ["Pd", "2g", 0, 0.5, 0.6346], ["Ag", "1c", 0.5, 0.5, 0.5], ["Sn", "1d", 0, 0, 0.5], ["Sn", "2g", 0, 0.5, 0.8764]], "relaxed_in": "r²SCAN", "starting_structure": "a calculated one from the Alexandria database"}, "ground_state": {"method": "r²SCAN", "program": "our DFT code", "energy_above_hull_meV_per_atom": 8, "magnetic_order": "none"}, "notes_on_the_results": {"notes": ["Within 1.5 eV of the Fermi level the density of states, per eV and atom and averaged over about 0.1 eV, is highest (0.60) at the lower end of that range. Within 1.5 eV of the Fermi level it is lowest (0.29) at −1.10 eV."]}, "run_times": {"this_property": ["Our DFT code, r²SCAN single point with density of states, 2 runs (10 atoms, 256 k-points, 1,176-point k-mesh for the density of states): 37 to 48 s each on 16 vCPUs (AMD EPYC).", "Of these, the runs added for the analysis of the shells (methods run: r²SCAN) used 9.9 vCPU-minutes.", "Of these, the runs added for the analysis of the Fermi level (methods run: r²SCAN) used 13 vCPU-minutes.", "A calculation may also rest on runs that weren't added for it."]}}